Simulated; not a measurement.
{"formula": "MgZr2Pd3", "space_group": "P4/mmm", "property": "orbital make-up of the electronic states", "method": {"name": "r²SCAN, with Löwdin's projections of the states", "program": "our DFT code", "known_error": "In our tests on 61 crystals, our DFT code and VASP agreed within 0.05 eV on a centre and 1 point on a share nine times in ten, but another choice of orbitals often changes a share by 10 to 60% of itself, and typically moves a centre by 0.1 eV, or by 0.3 for an early metal's d and 0.7 for a metal's p."}, "notes": ["Our DFT code projects the states on free atoms' orbitals, made orthogonal by Löwdin's method, and our own script averages over energy, so counts and shares are approximate.", "A shell's centre is the mean energy of the middle 80% of its filled states, over all its element's atoms, and its marks are the means around their 10% and 90% points. Its count includes its share of the bonds, so a formally empty shell has one too.", "Energies are from the Fermi level, and states are counted down to −12 eV, or −17 for Zr 4d. A shell may have gaps between its marks, so its centre is a mean and needn't be a level. Weight in a distant band can pull a mark far out, and the centre too.", "Densities of states are of both spins, and are converged to about 5%, except beside narrow peaks and in dips. Those at the Fermi level are averaged over about 0.1 eV, so beside a steep edge they take in its tail.", "The rest of the states lies in shells that aren't named, such as most elements' outer s, or in no orbital, as between the atoms. Most metals' empty p shells aren't projected on, so their neighbours' counts and shares take in part of that weight."], "values": {"filled_shells": {"Zr 4d": {"electrons_per_atom": 2.9, "centre_eV": -2.58, "lower_mark_eV": -4.9, "upper_mark_eV": -0.2}, "Pd 4d": {"electrons_per_atom": 9.3, "centre_eV": -3.75, "lower_mark_eV": -4.8, "upper_mark_eV": -2.4}}, "states_at_the_fermi_level_per_eV_per_atom": 0.69, "mean_states_per_eV_per_atom_in_ranges_from_the_fermi_level": {"−1.5 to 0 eV": 0.53, "−0.3 to 0 eV": 0.68, "0 to 0.3 eV": 0.95, "0 to 1.5 eV": 0.84}, "shares_at_the_fermi_level_percent": {"Zr 4d": 61, "Pd 4d": 16, "the rest": 23}, "states_at_the_fermi_level_per_eV_per_atom_of_its_element": {"Zr 4d": 1.26, "Pd 4d": 0.23}}, "structure": {"cell": {"a": 3.261, "c": 10.029}, "sites": [["Mg", "1a", 0, 0, 0], ["Zr", "2g", 0, 0, 0.3252], ["Pd", "1d", 0.5, 0.5, 0.5], ["Pd", "2h", 0.5, 0.5, 0.1591]], "relaxed_in": "r²SCAN", "starting_structure": "a calculated one from the Alexandria database"}, "ground_state": {"method": "r²SCAN", "program": "our DFT code", "energy_above_hull_meV_per_atom": 54, "magnetic_order": "none"}, "notes_on_the_results": {"notes": ["Within 1.5 eV of the Fermi level the density of states, per eV and atom and averaged over about 0.1 eV, is highest (1.11) at +0.30 eV. Within 1.5 eV of the Fermi level it is lowest (0.39) at −1.20 eV."]}, "run_times": {"this_property": ["Our DFT code, r²SCAN single point with density of states (6 atoms, 484 k-points, 2,800-point k-mesh for the density of states): 73 s on 4 vCPUs (Intel Xeon)."]}}